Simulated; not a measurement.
{"formula": "Ba4TiIr3O12", "space_group": "R-3m", "property": "Mössbauer parameters", "of": {"nucleus": "193Ir"}, "method": {"name": "r²SCAN", "program": "dft", "known_error": "These runs use the DFT code's usual PAW data, as the ground state did."}, "notes": ["The hyperfine field rests on the calculated magnetic order, leaves out its orbital and dipolar parts, which can be as large, and isn't given as a value. It has hardly been tested at this nucleus, and may be several times off.", "Spin–orbit coupling is left out, which can move the gradients at and beside Ir. In our tests it moved some heavy elements' by next to nothing, and Bi's in Bi₂Se₃ by over half.", "The gradients are those of the magnetic state, whose order, uneven filling of the orbitals or slight distortion can give a site a gradient or an asymmetry that the structure's symmetry forbids.", "The remaining notes are on the crystal's structure and ground state.", "Without a U, r²SCAN can turn an insulating oxide or halide with moments into a metal.", "r²SCAN can give a metal moments that are too large, or that the real one lacks, and can choose the wrong order."], "structure": {"cell": {"a": 5.739, "c": 28.5}, "sites": [["Ba", "6c", 0, 0, 0.1261], ["Ba", "6c", 0, 0, 0.2888], ["Ti", "3a", 0, 0, 0], ["Ir", "3b", 0, 0, 0.5], ["Ir", "6c", 0, 0, 0.4113], ["O", "18h", 0.1593, 0.8407, 0.456], ["O", "18h", 0.1641, 0.8359, 0.0392]], "relaxed_in": "r²SCAN", "starting_structure": "a guess, made by putting other elements into another crystal's structure, and relaxing or resizing it with learned potentials"}, "values": {"sites": {"Ir1": {"isomer_shift_mm_per_s": -0.73, "quadrupole_splitting_mm_per_s": 5.09, "Vzz_1e21_V_per_m2": 33.0, "asymmetry": 0, "Vzz_axis": "along c", "contact_hyperfine_field_T": null}, "Ir2": {"isomer_shift_mm_per_s": -1.03, "quadrupole_splitting_mm_per_s": 2.95, "Vzz_1e21_V_per_m2": 19.2, "asymmetry": 0, "Vzz_axis": "along c", "contact_hyperfine_field_T": null}}, "mean_isomer_shift_mm_per_s": -0.93}, "ground_state": {"method": "r²SCAN", "program": "dft", "energy_above_hull_meV_per_atom": 0, "magnetic_order": "ferromagnetic", "kind_of_order_is_decided_in_this_method": false}, "notes_on_the_results": {"notes": ["The parameters are for atoms at rest. Velocities are for the γ ray of 73 keV. The splitting has the sign of eQVzz, for the ground level's tabulated quadrupole moment Q of +751 mb (Stone, IAEA, INDC(NDS)-0833, 2021). A site's number counts its element's sites in the structure's order.", "At Ir1 the calculation gives a contact hyperfine field of −3.5 T, counted as positive along the crystal's net spin moment.", "At Ir2 the calculation gives a contact hyperfine field of −7.0 T, counted as positive along the crystal's net spin moment.", "By Löwdin's projections in the DFT code, Ir1's d orbitals hold 7.08 electrons, and dxy + dx²−y² − (dxz + dyz)/2 − dz² is +0.51, with z along the axis of Vzz; Ir2's d orbitals hold 7.06 electrons, and dxy + dx²−y² − (dxz + dyz)/2 − dz² is +0.23, with z along the axis of Vzz. These counts move charge from anions to cations, so they compare only between sites with like neighbours, and to about 0.03 electron. A positive imbalance makes Vzz more positive, but uneven p orbitals, which aren't counted, often outweigh it.", "The isomer shift is against Ir metal, from the density at the nucleus by a straight line that is fitted to the measured shifts of 7 sites. So few sites make the known error itself unsure, and five of them are complex ions, which we calculated in salts of our own choice.", "The remaining notes are on the crystal's structure and ground state.", "The ground state's Fermi level lies about 0.8 eV below a gap of about 1.5 eV, with 3 holes between them for every 20 atoms.", "Spin–orbit coupling takes the ground state's density of states at the Fermi level from 0.33 to 0.40 per eV per atom."]}, "run_times": {"this_property": ["r²SCAN single point with electric field gradients (20 atoms, 864 k-points, spin-polarised): 2.0 min on 16 vCPUs (Intel Xeon).", "r²SCAN single point with electric field gradients on a coarser k-mesh as a check (20 atoms, 392 k-points, spin-polarised): 76 s on 4 vCPUs (Intel Xeon).", "r²SCAN single point (20 atoms, 392 k-points, spin-polarised): 43 s on 16 vCPUs (AMD EPYC).", "Together these used 49 vCPU-minutes."]}}